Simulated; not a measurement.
{"defect": "interstitial F", "place": "11.1 Å from the electrode's outer plane at interface 1 and 1.1 Å from the boundary between the oxides, in the amorphous HfO₂", "stack": "amorphous HfO₂ and amorphous SiO₂ between TiN(001) electrodes with 1.7 more O per nm²", "series": ["Interstitial F, in a stack of amorphous HfO₂ and amorphous SiO₂ between TiN(001) electrodes with 1.7 more O per nm², by its depth", "Interstitials beside the boundary between the oxides, in the film of interface 1, in a stack of amorphous HfO₂ and amorphous SiO₂ between TiN(001) electrodes with 1.7 more O per nm², by the element"], "model": "The clean cell has 311 atoms and an area of 116 Å², with sides of 10.8 and 10.8 Å. It repeats the electrode and the oxide with no vacuum, so it's a shorted capacitor with two interfaces, whose outer planes of metal are 23.0 Å apart. The amorphous HfO₂ lies at interface 1 and reaches 12.2 Å from it, and the amorphous SiO₂ at interface 2. The electrode is 5 atomic planes of rock-salt TiN(001). It has r²SCAN's lattice. The oxide has 2 O atoms beyond its formula for each interface. So thin a glass lies partly in layers along the electrodes. The clean stack has fields of its own, which a charged defect feels: its bands fall towards the boundary between the oxides from both sides, by about 1.2 eV through the SiO₂. The learned potential PET-MAD melted the oxide and cooled it over 19 ps to its bulk's density, with springs that kept the electrode whole, the silica fully bonded and the layers from mixing. r²SCAN took the lowest of 3 such stacks, tried 56 local disturbances on it (none of the last round lowered it by over 0.06 eV), and relaxed its atoms and period. It is one model, and a real interface has many structures. A barrier comes from a straight line through the oxide's inner potentials, extended towards the metal, though in a glass they can bend. ", "method": "Plane-wave PAW DFT, with waves that fade out about a cutoff of 510 eV and end at 561, a shifted 2×2×1 k-mesh and 0.2 eV of Gaussian smearing, extrapolated to none. The meta-GGA r²SCAN and the screened hybrid HSE06 each relaxed all the atoms, and the meta-GGA LAK is a single point on r²SCAN's structures. Each functional's last run had a search for lower electronic states, and a free spin unless a note says otherwise. A hybrid gives the oxide the widest gap of these, and is the least suited to the metal. The learned potential PET-MAD relaxed 30 starts at this site. r²SCAN relaxed 3 of the resulting forms, and then the lowest with its ions moved as for a higher and a lower charge. HSE06 began from r²SCAN's lowest, from any near rival of another charge, and with those moves if a level lay near the Fermi level. Before r²SCAN's lowest form was chosen, another learned potential relaxed 64 distortions of the best so far, and r²SCAN relaxed 3 of the new forms that it gave. The lattice is the clean stack's. Every formation energy includes r²SCAN's step to a 4×4×1 mesh, which is +0.01 eV. The oxide's band edges are its bulk's in the same functional, lined up by the potential at its inner atoms. A glass's lie in the tails of its bands. The cell is neutral, so any charge on the defect comes from the electrodes, whose Fermi level sets it. Every value is for this cell's 8.6 × 10¹³ defects per cm², with no correction to a lone defect. Inside the oxide that density favours smaller charges, lowers a positive defect's levels and raises a negative one's. No value has vibrations or temperature.", "known_errors": "Against 10 measured barriers for electrons, in stacks with stoichiometric interfaces, HSE06 was 1.34 eV off on average (42% of their size), mostly too low. That failed our check, as it did no better between like cases than predicting no change. Against 8 measured barriers for electrons, in stacks with oxidised interfaces, HSE06 was 0.80 eV off on average (25% of their size), mostly too low. That failed our check, as it did no better between like cases than predicting no change. A defect's shift of the barrier had the measured sign in 9 of 9 cases in HSE06, as a median over sites, though 7 of those medians were under 0.1 eV. No formation energy or size of a shift was checked. Where this model's barriers differ from a real gate's, a defect inside the oxide can take another charge there, and its energy differs by about its charge times that. In r²SCAN, doubling the cell's area (at one k-point) lowered the formation energies of charged defects inside the oxide by 0.07 to 0.21 eV in HfO₂ (four cases, averaging 3.5% of their mean size) and by 0.4 to 0.5 eV in SiO₂ (three, 23%). It moved two in amorphous Al₂O₃ by −0.1 and +0.7 eV, the second of which had rebuilt the small cell's glass, and two at an interface by up to 0.06 eV. A harder search, from other random starts, agreed within 0.02 eV in 22 of 23 sampled cases, and lowered one O vacancy in a glass by 1.4 eV (23%). Both used only PET-MAD. Further starts from another learned potential lowered 5 of 50 cases by over 0.1 eV, by a median of 0.4 eV (19%) and up to 4.8, and the method says whether this case had those. No search annealed, so a lower form can still be missed, above all in a glass.", "notes": ["In HSE06 and r²SCAN the bonding also changed over 5 Å from the defect (11 bonds), which is particular to this model, and the bands' shifts include that dipole.", "Only places within 3 to 4 Å of one void were tried, and in a glass a search from 1 Å away has ended half an eV apart."], "conventions": "A formation energy exchanges atoms with F₂ molecules. Edges and peaks count from the Fermi level, and the near atoms' places from the defect, with z rising through the oxide from interface 1 to 2. The barrier runs from the Fermi level to the oxide's conduction edge, and HSE06's is for its own relaxed stack. The bands' shift fades towards a far electrode because the two are shorted. A peak is one in the density of Kohn–Sham states on the oxide's atoms near the defect, between −5 and +2.8 eV, and isn't a charge transition level. An orbital of both spins that lay wholly on those atoms would count as two states. The defect's charge state counts from the clean site, and is inferred from the count of electrons, the spin and the electrode's gain of Bader electrons, where those agree. Other charge states are given if they were found within 0.7 eV in r²SCAN, or 0.35 in HSE06. The electrode's gain is a tenth to four fifths of the charge, since the oxide's polarisation offsets part of it, and its outer layer can take part.", "formation_energy_eV": {"HSE06": -3.96, "LAK": -4.44, "r²SCAN": -4.25}, "inferred_charge_state": {"HSE06": "−1", "LAK": "−1", "r²SCAN": "−1"}, "agreement_of_the_functionals": {"formation_energy": "the same sign in all, with a spread of 0.48 eV, or 11% of its mean size"}, "relaxed_structure": {"HSE06": {"bonds_angstrom": {"F312": {"Hf226": 2.13, "Hf159": 2.2}}, "new_bonds_between_host_atoms_angstrom": {"Hf131–O212": 2.24, "Hf136–O194": 2.09, "Hf136–O197": 2.41, "Hf137–O178": 2.39, "O154–Hf218": 2.74, "O179–Hf199": 2.24, "Hf200–O202": 2.45}, "broken_bonds_angstrom": {"N111–Hf199": 3.29, "Hf133–O141": 3.09, "Hf136–O142": 3.64, "Hf136–O179": 3.17, "Hf149–O198": 2.94, "O183–Hf200": 3.1, "O192–Hf204": 3.01, "O203–Hf227": 3.3}, "largest_move_of_a_host_atom_angstrom": {"within 5 Å": 1.17, "beyond": 0.67}, "near_atoms_angstrom": {"F312": [0.0, 0.0, 0.0], "Hf226": [-0.56, 1.86, -0.89], "Hf159": [1.53, -0.65, -1.44], "O212": [1.44, 1.52, -1.06], "O157": [-1.57, 0.46, -1.91], "O221": [-0.15, -2.14, -1.44], "O244": [2.1, -1.89, 0.33], "O263": [-1.36, 2.28, 1.03], "O176": [-0.4, 0.5, 2.87], "Si273": [-0.41, 2.04, 2.41], "O271": [-0.84, -1.97, 2.48], "O170": [1.04, 2.49, 1.91], "O193": [0.63, -0.39, -3.29], "Hf163": [-1.23, -1.27, -2.93], "Si299": [-0.23, -0.93, 3.55], "O173": [3.49, 0.0], "Hf131": [2.15, 3.11, 0.35]}}, "r²SCAN": {"bonds_angstrom": {"F312": {"Hf226": 2.14, "Hf159": 2.19}}, "new_bonds_between_host_atoms_angstrom": {"Hf131–O212": 2.25, "Hf136–O197": 2.39, "Hf137–O178": 2.39, "O154–Hf218": 2.74, "O179–Hf199": 2.26, "Hf200–O202": 2.39}, "broken_bonds_angstrom": {"N111–Hf199": 3.3, "Hf133–O141": 3.08, "Hf136–O142": 3.68, "Hf136–O179": 3.08, "Hf149–O198": 2.92, "O183–Hf200": 3.13, "O192–Hf204": 3.0, "O203–Hf227": 3.32}, "largest_move_of_a_host_atom_angstrom": {"within 5 Å": 1.18, "beyond": 0.65}}}, "other_minima_without_the_electronic_search": {"r²SCAN": [{"eV_higher": 0.11, "bonded_to": "two Hf"}, {"eV_higher": 0.18, "bonded_to": "two Hf"}, {"eV_higher": 0.23, "bonded_to": "one Hf and one Si"}]}, "electrons": {"HSE06": {"oxide_edges_nearest_the_defect_in_the_clean_stack_eV": {"valence": -4.43}, "those_edges_as_the_layer_of_defects_shifts_them_eV": {"valence": -4.45}, "peaks_that_it_adds_in_that_gap": "none found", "bader_electrons_gained_by_the_electrode": -0.52, "bader_charges": {"Hf226": 2.76, "Hf159": 2.8}, "their_changes_from_the_clean_stack": {"Hf226": 0.04, "Hf159": 0.02}, "spin_on_the_near_atoms_muB": 0.0, "shift_of_the_oxide's_bands_eV_by_distance_from_that_interface": {"5 Å": 0.14, "8 Å": -0.02, "11 Å": -0.01, "15 Å": -0.03, "19 Å": -0.02}}, "LAK": {"oxide_edges_nearest_the_defect_in_the_clean_stack_eV": {"valence": -3.8}, "those_edges_as_the_layer_of_defects_shifts_them_eV": {"valence": -3.76, "conduction": 0.83}, "peaks_that_it_adds_in_that_gap": "none found", "bader_electrons_gained_by_the_electrode": -0.52, "bader_charges": {"Hf226": 2.76, "Hf159": 2.81}, "their_changes_from_the_clean_stack": {"Hf226": 0.03, "Hf159": 0.02}, "spin_on_the_near_atoms_muB": 0.0, "shift_of_the_oxide's_bands_eV_by_distance_from_that_interface": {"5 Å": 0.12, "8 Å": 0.02, "11 Å": 0.04, "15 Å": 0.02, "19 Å": 0.0}}, "r²SCAN": {"oxide_edges_nearest_the_defect_in_the_clean_stack_eV": {"valence": -3.66}, "those_edges_as_the_layer_of_defects_shifts_them_eV": {"valence": -3.63, "conduction": 0.82}, "peaks_that_it_adds_in_that_gap": "none found", "bader_electrons_gained_by_the_electrode": -0.51, "bader_charges": {"F312": -0.77, "Hf226": 2.71, "Hf159": 2.76}, "their_changes_from_the_clean_stack": {"Hf226": 0.04, "Hf159": 0.02}, "spin_on_the_near_atoms_muB": 0.0, "shift_of_the_oxide's_bands_eV_by_distance_from_that_interface": {"5 Å": 0.11, "8 Å": 0.02, "11 Å": 0.02, "15 Å": 0.02, "19 Å": 0.0}}}, "run_times": ["search of the defect's forms with the learned potential PET-MAD (312 atoms): 772 s on 16 vCPUs (AMD EPYC).", "relaxation with r²SCAN, 2 runs (311 atoms): 142 to 1,020 s each on 16 vCPUs (AMD EPYC).", "single point with r²SCAN, 4 runs (311 to 312 atoms): 472 to 2,256 s each on 32 vCPUs (AMD EPYC, AMD EPYC 9755).", "relaxation with r²SCAN, 8 runs (312 atoms): 818 to 3,632 s each on 32 vCPUs (AMD EPYC, AMD EPYC 9755, Intel Xeon).", "relaxations with a learned potential, and not DFT (312 atoms): 15 s on one shared H100.", "single point with HSE06, 2 runs (311 to 312 atoms): 300 to 339 s each on one H100.", "relaxation with HSE06, 2 runs (311 atoms): 56 to 59 s each on one H100.", "single point with HSE06 (311 atoms): 262 s on one H200.", "relaxation with HSE06 (312 atoms): 1,984 s on 60 vCPUs (AMD EPYC).", "run in the DFT code that needed a larger machine (312 atoms): 970 s on 60 vCPUs (AMD EPYC).", "single point with LAK, 2 runs (311 to 312 atoms): 738 to 2,504 s each on 32 vCPUs (AMD EPYC, AMD EPYC 9755)."]}